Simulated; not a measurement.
{"material": "amorphous Zr₀.₇Lu₀.₃O₁.₈₅ on GaN", "family": "amorphous insulators on GaN and silicon carbide", "design": {"channel": "GaN", "host": "Zr", "guest": "Lu", "share": 0.3, "nitrogen": 0}, "what": "one cell of amorphous Zr₀.₇Lu₀.₃O₁.₈₅", "formula": "Lu10Zr24O63", "method": "Quenched from the melt with the learned potential PET-MAD, which also gave the vibrations, and relaxed with its cell in r²SCAN (our DFT code). The gap with vibrations is from one snapshot, so its difference from the gap at rest is noisy. A gap is at Γ. It passes over one filled level for every 20 anions, and up to as many empty ones that are spread over fewer than ten atoms. The optical permittivity is from r²SCAN in VASP.", "check_against_measurements": {"summary": "Barriers for holes were compared with 18 photoemission values from three groups, mostly of simple oxides on GaN. A change of insulator within one group's values was 0.63 eV off, against 1.03 eV for predicting no change, but among the metal oxides alone it was hardly better than predicting no change. Barriers for electrons failed the same check (1.6 eV off, no better than no change), and oxynitrides, the interface's own dipole and the other properties are unchecked.", "properties": {"barrier for holes": {"bar": "missed, with an error in a change of 0.63 eV, where 0.5 was allowed and predicting no change gives 1.03", "least_change_taken_as_resolved": "0.65 eV"}}, "failed": {"barrier for electrons": "an error in a change of 1.63 eV, against a bar of 0.50 and 1.60 for predicting no change"}}, "known_limit": "Against 12 measured cases on GaN and SiC, ten of this method's conduction edges were within about 0.8 eV, as often high as low. MgO's was about 3 eV too low, and that of an oxide of Al and Ti 1.5 eV too high. So a change in the barrier for electrons between insulators was no better than predicting none.", "caveats": ["By our own rule, a cell is partly crystallised if its cations' strongest Bragg peak is over half a perfect crystal's. Glassy ones have 0.15 to 0.4 of it, and some lie between.", "The hybrid's gaps of these glasses can miss those of real films by about 2 eV either way. Silica's is 9.9 eV against a measured 8.9 (Afanas'ev and Stesmans, 2000), and MgO's barriers on GaN are 2.3 eV for holes and 0.1 for electrons, against a measured 1.2 and 2.8 (Supardan and colleagues, 2019)."], "quench_ps": 14.4, "partly_crystallised": false, "density_g_cm3": 6.396, "optical_permittivity_zz": 4.237, "gap_ev": {"r2scan": 4.351, "hse06": 5.457, "dielectric_dependent_pbe0": 6.086, "dielectric_dependent_pbe0_with_vibrations": 5.949}, "cations": {"Lu": {"anions_around": 6.6, "median_bond_angstrom": 2.243}, "Zr": {"anions_around": 6.333, "median_bond_angstrom": 2.118}}, "largest_force_left_ev_angstrom": 0.038, "structure_from_learned_potential": {"lattice_angstrom": [[10.893, 0.0, 0.0], [0.0, 10.893, 0.0], [0.0, 0.0, 10.893]], "sites_fractional": [["O", 0.3322, 0.3811, 0.9587], ["O", 0.2859, 0.8039, 0.4969], ["O", 0.6436, 0.0441, 0.4671], ["O", 0.1834, 0.1364, 0.6525], ["Lu", 0.4634, 0.7941, 0.0989], ["O", 0.8721, 0.6215, 0.4706], ["O", 0.5096, 0.0785, 0.7484], ["Lu", 0.199, 0.4911, 0.8604], ["Zr", 0.8782, 0.9987, 0.5799], ["O", 0.09, 0.6533, 0.3693], ["O", 0.6419, 0.2064, 0.2958], ["Lu", 0.7139, 0.545, 0.2053], ["O", 0.6458, 0.689, 0.8494], ["O", 0.5297, 0.6275, 0.177], ["O", 0.6537, 0.3018, 0.8326], ["Lu", 0.4259, 0.7319, 0.371], ["O", 0.7308, 0.02, 0.168], ["O", 0.7659, 0.0475, 0.91], ["Zr", 0.317, 0.1252, 0.0855], ["Zr", 0.2456, 0.3204, 0.2798], ["O", 0.2128, 0.0297, 0.2347], ["O", 0.9987, 0.9017, 0.2316], ["Zr", 0.0518, 0.0756, 0.3313], ["O", 0.8843, 0.1117, 0.4213], ["Zr", 0.6994, 0.6553, 0.5437], ["Zr", 0.1713, 0.8743, 0.131], ["Zr", 0.9257, 0.752, 0.3309], ["O", 0.1413, 0.22, 0.4125], ["Lu", 0.2035, 0.6352, 0.5465], ["O", 0.0913, 0.7219, 0.064], ["O", 0.1152, 0.3652, 0.7401], ["O", 0.3308, 0.9374, 0.0369], ["O", 0.8803, 0.3729, 0.5322], ["Lu", 0.8973, 0.0074, 0.058], ["Zr", 0.4452, 0.4911, 0.0646], ["Zr", 0.9581, 0.4717, 0.6811], ["Zr", 0.4583, 0.6552, 0.7963], ["O", 0.5903, 0.2974, 0.5153], ["Zr", 0.7611, 0.2526, 0.4471], ["O", 0.2962, 0.6033, 0.7218], ["O", 0.5202, 0.4859, 0.8804], ["Zr", 0.7049, 0.496, 0.8466], ["Zr", 0.1163, 0.0713, 0.8303], ["Zr", 0.9968, 0.3035, 0.0733], ["Zr", 0.5578, 0.9552, 0.6063], ["O", 0.5571, 0.5682, 0.6521], ["O", 0.3727, 0.3543, 0.6725], ["O", 0.8101, 0.2599, 0.0403], ["O", 0.8264, 0.8628, 0.4515], ["O", 0.396, 0.0305, 0.5205], ["O", 0.8005, 0.1606, 0.6427], ["O", 0.3107, 0.4752, 0.2011], ["O", 0.1012, 0.4611, 0.5272], ["O", 0.7302, 0.902, 0.6809], ["O", 0.3784, 0.6551, 0.9695], ["Zr", 0.4079, 0.9722, 0.8565], ["Lu", 0.9466, 0.6432, 0.9643], ["O", 0.3571, 0.5673, 0.4569], ["O", 0.2417, 0.9282, 0.7594], ["Zr", 0.7122, 0.8636, 0.867], ["O", 0.592, 0.391, 0.1188], ["O", 0.3916, 0.2091, 0.2325], ["O", 0.8558, 0.8218, 0.9686], ["O", 0.7938, 0.5746, 0.6948], ["O", 0.0922, 0.9783, 0.9918], ["O", 0.2923, 0.7515, 0.2126], ["O", 0.8723, 0.3881, 0.8181], ["O", 0.6183, 0.5481, 0.4221], ["O", 0.7476, 0.7545, 0.258], ["O", 0.9963, 0.1924, 0.9159], ["O", 0.9796, 0.9979, 0.7322], ["O", 0.0374, 0.604, 0.7866], ["O", 0.1808, 0.2464, 0.1106], ["O", 0.351, 0.322, 0.4424], ["O", 0.9176, 0.5927, 0.2238], ["O", 0.8087, 0.3848, 0.31], ["Lu", 0.4813, 0.1687, 0.4043], ["Zr", 0.2091, 0.3031, 0.5875], ["O", 0.5772, 0.7959, 0.4956], ["O", 0.5526, 0.8944, 0.956], ["O", 0.0655, 0.4756, 0.0155], ["Zr", 0.6841, 0.9222, 0.3154], ["O", 0.5112, 0.8893, 0.2683], ["Zr", 0.6497, 0.208, 0.1148], ["Zr", 0.9569, 0.472, 0.3833], ["Zr", 0.233, 0.9614, 0.5768], ["Lu", 0.4564, 0.2753, 0.839], ["O", 0.2953, 0.1317, 0.8895], ["O", 0.4673, 0.8362, 0.7313], ["O", 0.7797, 0.543, 0.0072], ["O", 0.4975, 0.1547, 0.0138], ["Lu", 0.1465, 0.5845, 0.1875], ["O", 0.9718, 0.1517, 0.1839], ["O", 0.0644, 0.9617, 0.4907], ["Zr", 0.8101, 0.2055, 0.8246], ["Zr", 0.4796, 0.4477, 0.531], ["O", 0.0731, 0.4024, 0.252]]}, "structure_after_r2scan": {"lattice_angstrom": [[10.91, -0.108, -0.139], [-0.108, 10.855, -0.011], [-0.139, -0.011, 10.847]], "sites_fractional": [["O", 0.3341, 0.3729, 0.9621], ["O", 0.2898, 0.8028, 0.4981], ["O", 0.6431, 0.0431, 0.4739], ["O", 0.1781, 0.1344, 0.6485], ["Lu", 0.461, 0.7946, 0.103], ["O", 0.8681, 0.6189, 0.4689], ["O", 0.5105, 0.0768, 0.7518], ["Lu", 0.204, 0.4908, 0.864], ["Zr", 0.8742, 0.9936, 0.5821], ["O", 0.0877, 0.6529, 0.3728], ["O", 0.6419, 0.1865, 0.2935], ["Lu", 0.7169, 0.5473, 0.2], ["O", 0.6496, 0.6901, 0.8444], ["O", 0.529, 0.6276, 0.1824], ["O", 0.6531, 0.3052, 0.8211], ["Lu", 0.4366, 0.7196, 0.3724], ["O", 0.7376, 0.0208, 0.1569], ["O", 0.7634, 0.0511, 0.9073], ["Zr", 0.3133, 0.1326, 0.0799], ["Zr", 0.2409, 0.3211, 0.2784], ["O", 0.2102, 0.039, 0.2382], ["O", 0.9984, 0.9031, 0.2306], ["Zr", 0.0458, 0.0754, 0.3314], ["O", 0.875, 0.1004, 0.4147], ["Zr", 0.7032, 0.661, 0.5495], ["Zr", 0.1735, 0.8799, 0.1356], ["Zr", 0.924, 0.7537, 0.3338], ["O", 0.1325, 0.2246, 0.4124], ["Lu", 0.2063, 0.6347, 0.5493], ["O", 0.0888, 0.7284, 0.0649], ["O", 0.1163, 0.3612, 0.7425], ["O", 0.3338, 0.942, 0.0431], ["O", 0.88, 0.3714, 0.5325], ["Lu", 0.9044, 0.0108, 0.0501], ["Zr", 0.4455, 0.4863, 0.0706], ["Zr", 0.9611, 0.4705, 0.6813], ["Zr", 0.462, 0.6527, 0.8011], ["O", 0.5905, 0.2977, 0.506], ["Zr", 0.7599, 0.2473, 0.4476], ["O", 0.3023, 0.5957, 0.7223], ["O", 0.5236, 0.4854, 0.8896], ["Zr", 0.7052, 0.4973, 0.8423], ["Zr", 0.1153, 0.0745, 0.8261], ["Zr", 0.9953, 0.3086, 0.0715], ["Zr", 0.5513, 0.9529, 0.6069], ["O", 0.5646, 0.558, 0.6617], ["O", 0.3742, 0.3508, 0.6719], ["O", 0.8089, 0.268, 0.0363], ["O", 0.8184, 0.8541, 0.4584], ["O", 0.3935, 0.0325, 0.5208], ["O", 0.8073, 0.1608, 0.6408], ["O", 0.3072, 0.4773, 0.2022], ["O", 0.0997, 0.4602, 0.5288], ["O", 0.7274, 0.9016, 0.6824], ["O", 0.377, 0.6488, 0.9709], ["Zr", 0.4079, 0.972, 0.8594], ["Lu", 0.9507, 0.6481, 0.9526], ["O", 0.3549, 0.5624, 0.4607], ["O", 0.2405, 0.9287, 0.7585], ["Zr", 0.7095, 0.8663, 0.8683], ["O", 0.5938, 0.3893, 0.1243], ["O", 0.3896, 0.2178, 0.2274], ["O", 0.8597, 0.8259, 0.962], ["O", 0.8027, 0.5801, 0.6978], ["O", 0.1019, 0.986, 0.9933], ["O", 0.2925, 0.7528, 0.2151], ["O", 0.8746, 0.3915, 0.8204], ["O", 0.6096, 0.558, 0.4266], ["O", 0.7505, 0.7632, 0.2529], ["O", 0.9901, 0.1862, 0.9154], ["O", 0.9811, 0.9862, 0.7322], ["O", 0.0487, 0.6054, 0.7813], ["O", 0.1765, 0.2502, 0.1053], ["O", 0.3488, 0.3169, 0.4416], ["O", 0.9158, 0.5941, 0.2262], ["O", 0.8029, 0.3832, 0.3102], ["Lu", 0.4775, 0.165, 0.3997], ["Zr", 0.2076, 0.3021, 0.5865], ["O", 0.5702, 0.7908, 0.5081], ["O", 0.5509, 0.8889, 0.9593], ["O", 0.0674, 0.4818, 0.0141], ["Zr", 0.6916, 0.9351, 0.3114], ["O", 0.5191, 0.8897, 0.2723], ["Zr", 0.6538, 0.205, 0.1128], ["Zr", 0.955, 0.4723, 0.383], ["Zr", 0.2313, 0.9578, 0.5748], ["Lu", 0.4576, 0.275, 0.8378], ["O", 0.2966, 0.1328, 0.8844], ["O", 0.4638, 0.8348, 0.7365], ["O", 0.7819, 0.5492, 0.0042], ["O", 0.4989, 0.1538, 0.0126], ["Lu", 0.1454, 0.5899, 0.1895], ["O", 0.9708, 0.156, 0.1826], ["O", 0.0599, 0.9559, 0.4882], ["Zr", 0.8072, 0.209, 0.8227], ["Zr", 0.4811, 0.4454, 0.5325], ["O", 0.0689, 0.4039, 0.2494]]}, "run_times": ["r²SCAN and HSE06 on the channel's crystal in our DFT code (4 atoms): 11 s on 16 vCPUs (Intel Xeon).", "melt, quench and vibrations of the glass with PET-MAD, 6 runs (97 atoms): 1,936 to 2,027 s each on 4 vCPUs (AMD EPYC).", "r²SCAN relaxation of the glass in our DFT code, 6 runs (97 atoms): 131 to 505 s each on 16 vCPUs (AMD EPYC, Intel Xeon).", "levels of the glass in our DFT code, once with HSE06 and twice with dielectric-dependent PBE0, 6 runs (97 atoms): 249 to 552 s each on 16 vCPUs (AMD EPYC, Intel Xeon).", "melt and quench of the insulator on the channel with PET-MAD, 10 runs (291 atoms): 719 to 1,577 s each on 16 vCPUs (AMD EPYC, Intel Xeon).", "r²SCAN relaxation of the stack in our DFT code, 10 runs (381 atoms): 461 to 874 s each on 16 vCPUs (AMD EPYC, Intel Xeon)."]}